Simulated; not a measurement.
{"formula": "HfPt4Zn2In", "space_group": "P4/mmm", "property": "electric field gradients and quadrupole couplings", "method": {"name": "r²SCAN", "program": "dft", "known_error": "These runs use's own PAW data, which differ from the ground state's."}, "notes": ["The gradients are for atoms at rest. Vzz is the tensor's principal value of largest size. A coupling is the size of eQVzz/h, for the isotope's tabulated quadrupole moment Q (Stone, IAEA, INDC(NDS)-0833, 2021). A site's number counts its element's sites in the structure's order.", "Spin–orbit coupling is left out, which can move the gradients at and beside Hf, Pt and In. In our tests it moved some heavy elements' by next to nothing, and Bi's in Bi₂Se₃ by over half.", "We haven't compared a gradient at Pt with measurement, so the known error doesn't cover it."], "caution": "Some of these results are doubtful; see the notes after them.", "values": {"sites": {"Hf": {"Vzz_1e21_V_per_m2": 2.0, "asymmetry": 0.0, "isotope": "177Hf", "quadrupole_coupling_size_MHz": 163, "highest_NQR_line_MHz": 34.9}, "Pt": {"Vzz_1e21_V_per_m2": -15.1, "asymmetry": 0.61, "Vzz_axis": "along c (towards a neighbouring Pt)"}, "Zn1": {"Vzz_1e21_V_per_m2": 0.05, "asymmetry": 0.0, "isotope": "67Zn", "quadrupole_coupling_size_MHz": 0.147, "highest_NQR_line_MHz": 0.044}, "Zn2": {"Vzz_1e21_V_per_m2": 2.94, "asymmetry": 0.0, "isotope": "67Zn", "quadrupole_coupling_size_MHz": 8.67, "highest_NQR_line_MHz": 2.6}, "In": {"Vzz_1e21_V_per_m2": 3.01, "asymmetry": 0.0, "isotope": "115In", "quadrupole_coupling_size_MHz": 56.1, "highest_NQR_line_MHz": 9.36}}}, "structure": {"cell": {"a": 4.726, "c": 5.778}, "sites": [["Hf", "1a", 0, 0, 0], ["Pt", "4i", 0, 0.5, 0.2521], ["Zn", "1b", 0, 0, 0.5], ["Zn", "1c", 0.5, 0.5, 0], ["In", "1d", 0.5, 0.5, 0.5]], "relaxed_in": "r²SCAN", "starting_structure": "a calculated one from the Open Quantum Materials Database"}, "ground_state": {"method": "r²SCAN", "program": "dft", "energy_above_hull_meV_per_atom": 84, "magnetic_order": "none"}, "notes_on_the_results": {"notes": ["By Löwdin's projections in the DFT code, Pt's d orbitals hold 9.13 electrons, and dxy + dx²−y² − (dxz + dyz)/2 − dz² is +0.09, with z along the axis of Vzz. These counts move charge from anions to cations, so they compare only between sites with like neighbours, and to about 0.03 electron. A positive imbalance makes Vzz more positive, but uneven p orbitals, which aren't counted, often outweigh it.", "The gradient at Pt is what is left of large parts that cancel.", "At Hf, Zn1, Zn2 and In, a coarser mesh of k-points may change the gradient by up to a quarter, or by 0.04 × 10²¹ V/m² where it is small."]}, "run_times": {"this_property": ["r²SCAN single point with electric field gradients (8 atoms, 2,880 k-points): 25 s on 4 vCPUs (AMD EPYC).", "r²SCAN single point with electric field gradients on a coarser k-mesh as a check (8 atoms, 1,400 k-points): 45 s on 4 vCPUs (Intel Xeon).", "r²SCAN single point (8 atoms, 720 k-points): 48 s on 4 vCPUs (Intel Xeon).", "Together these used 7.9 vCPU-minutes."]}}